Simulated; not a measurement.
{"formula": "SrCuScS3", "space_group": "Cmcm", "property": "Bader charges", "method": {"name": "r²SCAN, with Bader's analysis of the density", "program": "our DFT code", "known_error": "In our tests on over 100 crystals, our DFT code's and VASP's mean charges of an element differed by 0.01 e in the median, and by about 0.3 e at most, in perchlorates, where our DFT code's match a calculation with all the electrons."}, "notes": ["A Bader charge is not an oxidation state: in a salt it's usually smaller, and in an alloy it also counts how the atoms share the space.", "Our own script averages the atoms' charges, and gives any maximum of the density on a bond between two like atoms of a non-metal or metalloid to those atoms.", "The remaining notes are on the crystal's structure and ground state.", "r²SCAN puts Cu's and Ag's filled d levels too high, so such a compound's gap is typically 0.6 to 1.1 eV too narrow, and can close."], "structure": {"cell": {"a": 3.827, "b": 12.906, "c": 9.744}, "sites": [["Sr", "4c", 0, 0.2522, 0.25], ["Cu", "4c", 0, 0.5292, 0.25], ["Sc", "4a", 0, 0, 0], ["S", "4c", 0, 0.9275, 0.25], ["S", "8f", 0, 0.3679, 0.5587]], "relaxed_in": "r²SCAN", "starting_structure": "a calculated one, made by putting other elements into a structure from the Materials Project or the Crystallography Open Database and relaxing it with the learned potential PET-OMat"}, "values": {"mean_charges_e": {"Sr": 1.55, "Cu": 0.42, "Sc": 1.86, "S": -1.28}, "mean_basin_volumes_Å3": {"Sr": 18.2, "Cu": 12.4, "Sc": 10.1, "S": 26.5}}, "ground_state": {"method": "r²SCAN", "program": "our DFT code", "energy_above_hull_meV_per_atom": 0, "magnetic_order": "none"}, "run_times": {"this_property": ["Our DFT code, r²SCAN single point with Bader charges (12 atoms, 160 k-points): 27 s on 4 vCPUs (AMD EPYC)."]}}